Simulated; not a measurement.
{"formula": "Fe2AsS3", "space_group": "Pm", "property": "relaxed structure and formation energy", "method": {"name": "r²SCAN", "program": "dft", "known_error": "On magnetic metals in our tests, it missed measured formation enthalpies by 0.08 eV per atom and volumes by 2% on average. Its competing phases and elements may have used any of our builds. Put on one zero, their energies agreed within 0.13 meV per atom in nine of ten, but about one magnetic run in fifty ended in another state."}, "notes": ["A learned potential took the relaxation's first steps, and DFT finished it. No distortion of lower symmetry was looked for, except any that an order of spins or orbitals brings, so the crystal may be unstable against one.", "The hull is built from a list of measured and predicted phases of these elements, in the same method. Most of those were relaxed by a learned potential and then loosely by DFT, which in a few left the potential's cell as it was.", "In our tests the cohesive energies of 22 transition metals missed by 0.4 eV per atom on average, and a compound carries its elements' errors in proportion.", "The states at the Fermi level are averaged over about 0.1 eV.", "A label such as Fe1 counts that element's sites, in the structure's order.", "Our list of phases has no other structure of this formula, so none was compared.", "The relaxed crystal is itself among the listed phases, one from the Materials Project.", "Without a U, r²SCAN can turn an insulating sulfide or selenide with moments into a metal, as r²SCAN did GaV₄S₈ in our tests, though most such metals had no gap in HSE06 either.", "r²SCAN can give a metal moments that are too large, or that the real one lacks, and can choose the wrong order."], "values": {"formation_energy_eV_per_atom": -0.409, "energy_above_hull_meV_per_atom": 45, "cohesive_energy_eV_per_atom": 3.92, "band_gap_eV": 0.0, "states_at_fermi_level_per_eV_per_atom": 0.07, "unenhanced_sommerfeld_coefficient_mJ_per_K2_per_mol_of_atoms": 0.17, "density_g_per_cm3": 5.51, "volume_Å3_per_atom": 14.22, "magnetic_order": "antiferromagnetic", "kind_of_order_is_decided_in_this_method": true, "net_moment_μB_per_formula_unit": 0.0, "dimensions_of_bonding": 3, "is_polar": true, "nearest_neighbours_Å": {"Fe–S": 2.22, "As–S": 2.27}, "neighbours": {"Fe1": "5 S (1 at 2.22, 2 at 2.24 and 2 at 2.25 Å) and 1 As at 2.30 Å [FeS₅As octahedron, angles 85 to 96°]", "Fe2": "4 S (1 at 2.24, 1 at 2.27 and 2 at 2.28 Å) and 2 As at 2.36 Å [FeS₄As₂ octahedron, angles 86 to 94°]", "As": "1 S at 2.27 Å and 3 Fe (1 at 2.30 and 2 at 2.36 Å)", "S1": "3 Fe (1 at 2.22 and 2 at 2.28 Å) and 1 As at 2.27 Å", "S2": "3 Fe (2 at 2.24 and 1 at 2.27 Å) and 1 S at 2.38 Å", "S3": "3 Fe (1 at 2.24 and 2 at 2.25 Å) and 1 S at 2.38 Å"}, "shortest_distances_of_other_pairs_Å": {"Fe–Fe": 3.32}, "lowest_mixture_of_other_formulas": [{"formula": "Fe4S5", "space_group": "P4/n", "share_of_atoms": 0.5, "formation_energy_eV_per_atom": -0.563, "structure_is_from": "Alexandria"}, {"formula": "FeS2", "space_group": "Pnnm", "share_of_atoms": 0.333, "formation_energy_eV_per_atom": -0.518, "structure_is_from": "the Materials Project"}, {"formula": "As", "share_of_atoms": 0.167}], "energy_above_that_mixture_meV_per_atom": 45}, "structure": {"cell": {"a": 4.624, "b": 3.323, "c": 5.554, "beta": 91.87}, "sites": [["Fe", "1a", 0, 0, 0], ["Fe", "1b", 0.4836, 0.5, 0.5127], ["As", "1a", 0.7996, 0, 0.3737], ["S", "1a", 0.1857, 0, 0.637], ["S", "1b", 0.2902, 0.5, 0.1315], ["S", "1b", 0.6986, 0.5, 0.8805]], "relaxed_in": "r²SCAN", "before_relaxation": {"source": "a calculated one from the Materials Project", "space_group": "Pm", "cell": {"a": 4.674, "b": 3.32, "c": 5.567, "beta": 92.42}, "sites": [["Fe", "1a", 0, 0, 0], ["Fe", "1b", 0.4812, 0.5, 0.5149], ["As", "1a", 0.796, 0, 0.3723], ["S", "1a", 0.1877, 0, 0.6406], ["S", "1b", 0.283, 0.5, 0.139], ["S", "1b", 0.7034, 0.5, 0.8768]]}}, "notes_on_the_results": {"notes": ["Through its 5 S, Fe1 shares edges with 2 Fe, and corners with 6 Fe (Fe–S–Fe 121 to 122°). Through its 4 S, Fe2 shares corners with 8 Fe (Fe–S–Fe 94 to 122°). That count leaves out As.", "The formation energy is relative to ferromagnetic bcc Fe, black As (not its usual form) and orthorhombic S₈.", "The FeS₂ in the mixture lies 11 meV per atom below its usual form, which is in space group Pa-3 (COD 7700358).", "It has no gap, as the valence and conduction bands overlap, by at least 0.31 eV."]}, "run_times": {"relaxation_and_ground_state": ["The learned potential PET-OMat, first guess at the structure, which DFT may not use (6 atoms): 7 s on 4 vCPUs (Intel Xeon).", "r²SCAN single point, 19 runs: from 9 s (6 atoms, 400 k-points, spin-polarised, light settings) to 2.3 min (24 atoms, 90 k-points, spin-polarised, light settings) on 4 vCPUs, summing to 14 min.", "r²SCAN single point, 9 runs (spin-polarised): from 8 s (12 atoms, 180 k-points, light settings) to 24 s (12 atoms, 528 k-points) on 16 vCPUs (AMD EPYC), summing to 2.1 min.", "r²SCAN single point (24 atoms, 100 k-points, spin-polarised, light settings): 4 s on one H100 GPU.", "r²SCAN relaxation, 2 runs (6 atoms, spin-polarised): 46 s (448 k-points, 7 steps) and 63 s (400 k-points, 8 steps) on 4 vCPUs (Intel Xeon 6975P-C).", "r²SCAN relaxation (12 atoms, 192 k-points, spin-polarised, 8 steps): 6 s on one H100 GPU.", "r²SCAN single point (12 atoms, 180 k-points, spin-polarised, light settings): 25 s on 4 vCPUs (Intel Xeon 6975P-C).", "r²SCAN single point with band energies (12 atoms, 528 k-points, bands at 354 k-points, spin-polarised): 3.7 min on 4 vCPUs (Intel Xeon Platinum 8488C).", "r²SCAN single point with band energies, 2 runs (12 atoms, 528 k-points, spin-polarised): 25 s (bands at 10 k-points) and 27 s (bands at 25 k-points) on 16 vCPUs (AMD EPYC).", "Together these used 2.1 vCPU-hours and 9 s of an H100."]}}